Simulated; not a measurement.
{"formula": "C3H2K2O5", "space_group": "P2_1/c", "property": "spin–orbit splittings at the band edges", "method": {"name": "r²SCAN with spin–orbit coupling", "program": "dft", "known_error": "In our tests on 11 semiconductors with no atom heavier than tellurium, r²SCAN's split-off energies were typically 5% under the measured ones (in Carrier and Wei, arXiv:cond-mat/0403409), while its gaps are usually too narrow, and its spin splittings have had only one test against measurement (Sakano et al., arXiv:1205.3005)."}, "notes": ["The bands, and so the gap, were made self-consistent with spin–orbit coupling, with no atom moved.", "The crystal has an inversion, which with time reversal keeps every level twofold, so no band's spins are split.", "Coordinates of k are in the reciprocal axes of the conventional cell.", "The remaining notes are on the crystal's structure and ground state.", "The gap in r²SCAN+rVV10 is typically 20 to 30% too narrow, by our tests."], "values": {"r²SCAN_gap_without_the_coupling_eV": 5.32, "r²SCAN_gap_with_the_coupling_eV": 5.32, "valence_top_at": "zone-boundary point k = (0, 0.5, 0)", "conduction_bottom_at": "zone-boundary point k = (0.5, 0, 0)", "valence_spin_splitting_meV": 0, "valence_spin_splitting_coefficient_α_eV_Å": 0, "conduction_spin_splitting_meV": 0, "conduction_spin_splitting_coefficient_α_eV_Å": 0}, "structure": {"cell": {"a": 6.854, "b": 7.747, "c": 12.06, "beta": 109}, "sites": [["K", "4e", 0.0383, 0.0426, 0.2425], ["K", "4e", 0.2783, 0.1085, 0.5568], ["H", "4e", 0.3633, 0.5773, 0.4742], ["H", "4e", 0.4415, 0.0519, 0.1847], ["C", "4e", 0.1545, 0.7265, 0.5324], ["C", "4e", 0.3411, 0.6058, 0.5584], ["C", "4e", 0.4626, 0.2001, 0.8641], ["O", "4e", 0.0669, 0.7411, 0.6087], ["O", "4e", 0.1082, 0.6919, 0.9367], ["O", "4e", 0.3175, 0.0487, 0.1153], ["O", "4e", 0.3421, 0.1086, 0.7848], ["O", "4e", 0.4374, 0.1447, 0.3847]], "relaxed_in": "r²SCAN+rVV10", "starting_structure": "a measured one from the Crystallography Open Database"}, "ground_state": {"method": "r²SCAN+rVV10", "program": "dft", "energy_above_hull_meV_per_atom": 117, "magnetic_order": "none"}, "notes_on_the_results": {"notes": ["Without the coupling, neither edge is a threefold level that lies clear of the other bands, so no split-off energy is given."]}, "run_times": {"this_property": ["r²SCAN single point (48 atoms, 16 k-points): 22 s on 4 vCPUs (AMD EPYC).", "r²SCAN single point (48 atoms, 72 k-points): 16 s on 16 vCPUs (AMD EPYC).", "r²SCAN single point with band energies, 2 runs (48 atoms, 16 k-points): 17 s (bands at 33 k-points) and 25 s (bands at 69 k-points) on 16 vCPUs (AMD EPYC).", "r²SCAN+SOC single point with band energies (48 atoms, 16 k-points, with a search for the band edges over many further k-points): 38 s on 16 vCPUs (AMD EPYC).", "Together these used 27 vCPU-minutes."]}}